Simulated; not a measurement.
{"formula": "RbLuNiO3", "space_group": "Cmcm", "property": "refractive index and optical absorption", "method": {"name": "r²SCAN+U by independent particles, moved to HSE06's gap, without excitons, local fields, phonons or spin–orbit coupling", "program": "dft", "known_error": "We have no test on magnets, and in our tests on 54 other crystals with direct gaps over 1.2 eV, it missed the refractive index measured below the gap by 3% on average."}, "notes": ["In a magnet one shift for all transitions is crude, and those within an ion's own shell, which colour many such crystals, are missing.", "r²SCAN puts lutetium's filled 4f level too high, so it may form the valence top here or mix into it, where a real crystal's doesn't.", "The onsets share the error of HSE06's gap. In our tests on 44 magnetic insulators of 3d metals, HSE06 missed the measured gap, mostly an edge of absorption, by 0.7 eV on average, and was usually too wide.", "The remaining notes are on the crystal's structure and ground state.", "In our tests on oxides of divalent Mn or Ni, the gap in r²SCAN with a U was mostly too narrow, by up to 1.8 eV.", "r²SCAN+U can choose the wrong magnetic order, or give one to a crystal that really has none."], "values": {"refractive_index_at_long_wavelengths": 1.84, "electronic_permittivity": 3.39, "refractive_index_at_589_nm": 1.88, "refractive_index_at_589_nm_by_polarisation": {"along a": 1.9, "along b": 1.8, "along c": 1.94}, "birefringence_at_long_wavelengths": 0.124, "birefringence_at_589_nm": 0.147, "abbe_number": 26, "onset_of_direct_absorption_at_1_per_μm_eV": 3.55, "onset_above_band_gap_eV": 0.09, "onset_of_direct_absorption_at_10_per_μm_eV": 5.02, "direct_absorption_at_589_nm_per_μm": 0, "efficiency_of_an_ideal_solar_cell_0.5_μm_thick_by_direct_absorption_percent": 1.0}, "structure": {"cell": {"a": 3.415, "b": 12.912, "c": 8.944}, "sites": [["Rb", "4c", 0, 0.2883, 0.25], ["Lu", "4a", 0, 0, 0], ["Ni", "4c", 0, 0.564, 0.25], ["O", "4c", 0, 0.9771, 0.25], ["O", "8f", 0, 0.393, 0.5453]], "relaxed_in": "r²SCAN+U (U = 2.4 eV on Ni)", "starting_structure": "a calculated one from the Open Quantum Materials Database"}, "ground_state": {"method": "r²SCAN+U", "program": "dft", "energy_above_hull_meV_per_atom": 134, "magnetic_order": "antiferromagnetic"}, "notes_on_the_results": {"notes": ["Every transition is moved up by 1.13 eV, which makes the least direct gap 3.53 eV, as in HSE06. The band gap in HSE06 is 3.46 eV, and without phonons nothing is absorbed between the two.", "The transition across r²SCAN+U's least direct gap is weak: its Kane energy 2|p|²/m is 0.03 eV, as a mean over polarisations (0.00 along a, 0.00 along b and 0.09 along c). The first transition at that point whose mean Kane energy is 1 eV or more lies 2.37 eV higher.", "Some polarisation reaches 1 per μm at 3.53 eV, and at 3.85 eV all of them do, a spread of 0.32 eV. By axis, it is first reached at 3.76 eV along a, 3.85 eV along b and 3.53 eV along c.", "Up to 11 eV, the mean ε₂, smoothed by 0.1 eV, has peaks of 0.84 at 4.2 eV, 2.0 at 6.4 eV and 3.5 at 8.8 eV."]}, "run_times": {"this_property": ["HSE06 single point with band energies (24 atoms, 20 k-points, bands at 7 k-points, spin-polarised): 92 s on 16 vCPUs (Intel Xeon).", "r²SCAN+U single point with independent-particle optics (24 atoms, 120 k-points, 60-point k-mesh for the optics, 261 bands, k·p interpolation between the k-points, spin-polarised): 2.0 min on 16 vCPUs (AMD EPYC).", "r²SCAN+U single point with independent-particle optics (24 atoms, 120 k-points, 1 k-point for the optics, 76 empty bands, spin-polarised): 63 s on 16 vCPUs (AMD EPYC).", "Together these used 73 vCPU-minutes."]}}